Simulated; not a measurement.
{"formula": "Ba2AgZn4In3", "space_group": "P-4m2", "property": "plasma frequency and Fermi velocity", "method": {"name": "r²SCAN", "program": "The DFT code and BoltzTraP2 26.3.1", "known_error": "In our tests on 28 metals, its plasma frequencies missed the measured ones by 13% in the median and were mostly too high, most of all in the magnets Fe and FeSn, at 1.7 and 2.6 times the measured."}, "notes": ["BoltzTraP2 interpolated the bands from 544 irreducible k-points. The sums over the Fermi surface are at 300 K, without spin–orbit coupling. The plasma frequency is Drude's, unscreened. All electrons are taken to have one mean free path λ, which isn't calculated. Correlations that make electrons heavier are left out."], "values": {"plasma_frequency_eV": 4.11, "rms_fermi_velocity_1e5_m_per_s": 6.5, "resistivity_times_mean_free_path_1e-16_ohm_m2": 19.9, "lowest_plasma_frequency_eV": 3.09, "highest_plasma_frequency_eV": 4.53, "resistivity_times_mean_free_path_along_best_axis_1e-16_ohm_m2": 16.4, "resistivity_times_mean_free_path_along_worst_axis_1e-16_ohm_m2": 35.4}, "structure": {"cell": {"a": 4.772, "c": 10.982}, "sites": [["Ba", "2g", 0, 0.5, 0.2523], ["Ag", "1a", 0, 0, 0], ["Zn", "1c", 0.5, 0.5, 0.5], ["Zn", "1d", 0, 0, 0.5], ["Zn", "2g", 0, 0.5, 0.8788], ["In", "1b", 0.5, 0.5, 0], ["In", "2g", 0, 0.5, 0.6285]], "relaxed_in": "r²SCAN", "starting_structure": "a calculated one from the Alexandria database"}, "ground_state": {"method": "r²SCAN", "program": "dft", "energy_above_hull_meV_per_atom": 69, "magnetic_order": "none"}, "notes_on_the_results": {"notes": ["The plasma frequency is 4.53 eV in the ab plane and 3.09 along c, with a root mean square of 4.11. On their own k-mesh, these sums have 0.38 states per eV and atom at the Fermi level.", "The resistivity times λ is 16.4 × 10⁻¹⁶ Ω m² in the ab plane and 35.4 along c, with a harmonic mean of 19.9."]}, "run_times": {"this_property": ["r²SCAN single point with band energies (10 atoms, 192 k-points, bands at 40 k-points): 16 s on 4 vCPUs (AMD EPYC).", "r²SCAN single point with band energies, 6 runs (10 atoms, 192 k-points): from 12 s (bands at 92 k-points) to 28 s (bands at 544 k-points) on 16 vCPUs (AMD EPYC), summing to 2.1 min.", "BoltzTraP2, band interpolation and Boltzmann transport, 4 runs (10 atoms, 6 bands): from 5 s (40 irreducible k-points) to 10 s (544 irreducible k-points) on 4 vCPUs (AMD EPYC), summing to 27 s.", "Together these used 36 vCPU-minutes."]}}